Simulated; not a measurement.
{"formula": "AgIO3", "space_group": "Pbca", "property": "relaxed structure and ground state", "method": {"name": "r²SCAN+D3", "program": "dft", "in_general": "The crystal is relaxed with density functional theory in a plane-wave PAW code, using r²SCAN+D3, with spin. That is r²SCAN, a meta-GGA functional, with the D3(BJ) correction for dispersion forces. DFT starts from a learned potential's guess (PET-MAD or PET-OMat) where that lies near the starting structure, and from the starting structure too where the guess goes far. A few collinear magnetic orders are tried wherever a moment survives, and the relaxation keeps the starting symmetry unless such an order lowers it. All this is at 0 K, for perfectly ordered crystals, without zero-point energy, spin–orbit coupling or a Hubbard U. D3 adds an attraction between pairs of atoms, whose strength goes by their elements and their numbers of neighbours. It is used with Becke–Johnson damping and without its three-body term. D4 has one, but its pair terms differ too, since they depend on charges and have other fitted numbers. In the binding between layers, chains or molecules, that difference outweighed the triples in about half of 38 crystals that we compared. For some elements the pairs' strength can change abruptly with the number of neighbours, which put steps of up to 75 meV per atom in the energies of their measured crystals as we scaled the cells. Such steps turned up with Cr, Mn, Fe, Co, Ni, Ge, Mo, Tc, Ru, Pd, In, Sn, W, Re, Tl and Pb, though seldom with some of them."}, "values": {"volume_Å3_per_atom": 15.2, "density_g_per_cm3": 6.18, "formation_energy_eV_per_atom": -0.338, "band_gap_eV": 2.73, "least_direct_gap_eV": 2.75, "magnetic_order": "none"}, "structure": {"cell": {"a": 5.405, "b": 7.439, "c": 15.123}, "sites": [["Ag", "8c", 0.2387, 0.1532, 0.2108], ["I", "8c", 0.222, 0.5975, 0.9186], ["O", "8c", 0.0141, 0.7095, 0.4136], ["O", "8c", 0.0161, 0.5767, 0.0882], ["O", "8c", 0.174, 0.0975, 0.8036]], "relaxed_in": "r²SCAN+D3", "starting_structure": "a calculated one from the Materials Project", "before_relaxation": {"space_group": "Pca2_1", "cell": {"a": 15.531, "b": 7.364, "c": 5.798}, "sites": [["Ag", "4a", 0.2039, 0.096, 0], ["Ag", "4a", 0.2084, 0.6339, 0.0308], ["I", "4a", 0.0837, 0.8596, 0.5249], ["I", "4a", 0.0894, 0.3648, 0.4359], ["O", "4a", 0.0824, 0.1827, 0.216], ["O", "4a", 0.0825, 0.5629, 0.2411], ["O", "4a", 0.0895, 0.0592, 0.7165], ["O", "4a", 0.0985, 0.6749, 0.7354], ["O", "4a", 0.1958, 0.867, 0.4099], ["O", "4a", 0.2065, 0.3626, 0.4809]]}}, "notes_on_the_results": {"notes": ["Relaxed AgIO₃: space group Pbca, 40 atoms in the primitive cell, 15.20 Å³ per atom, 6.18 g/cm³", "The crystal began in space group Pca2_1 with 40 atoms in the primitive cell, and ended within 0.03 Å of this higher symmetry.", "Neighbours: Ag has 6 O (4 at 2.35 to 2.38 and 2 at 2.92 to 3.00 Å) and 2 Ag at 2.95 Å [2 more O at 3.37 to 3.38 Å]. I has 3 O (1 at 1.82 and 2 at 1.83 Å) [IO₃ trigonal pyramid]. O1 has 1 I at 1.82 Å and 1 Ag at 2.36 Å (I–O–Ag 122°). O2 has 1 I at 1.83 Å and 1 Ag at 2.35 Å (I–O–Ag 128°). O3 has 1 I at 1.83 Å and 4 Ag (2 at 2.35 to 2.38 and 2 at 2.92 to 3.00 Å).", "The strongest bonds, judged by their lengths, form layers, and the shortest contact between those is I–O at 2.80 Å.", "DFT ends in this structure both from the starting structure and from a learned potential's guess.", "Formation energy: −0.338 eV per atom, from fcc Ag (space group Fm-3m), solid I₂ (space group Cmce) and O₂ molecules.", "Magnetism: no moments survive from a start with parallel spins.", "Band gap (r²SCAN+D3): 2.73 eV, indirect, from a point near k = (0, 0.25, 0) to Γ. At their nearest, the two edges' k-points lie 0.21 Å⁻¹ apart. The least direct gap is 2.75 eV, at Γ. Here k is in the reciprocal axes of the conventional cell."]}, "run_times": {"this_calculation": ["The learned potential PET-MAD, first guess at the structure, which DFT may not use (40 atoms): 17 s on 4 vCPUs (AMD EPYC).", "r²SCAN+D3 single point, 2 runs (40 atoms, 18 k-points, spin-polarised): 35 to 44 s each on 16 vCPUs.", "r²SCAN+D3 relaxation, 5 runs (40 atoms): from 21 s (12 k-points, 4 steps) to 70 s (18 k-points, 10 steps) on 16 vCPUs (Intel Xeon), summing to 3.6 min.", "r²SCAN+D3 single point with band energies, 2 runs (40 atoms, 18 k-points): 27 s (bands at 11 k-points) and 32 s (bands at 36 k-points) on 16 vCPUs (AMD EPYC).", "s-dftd3, D3 dispersion energies at several volumes (40 atoms): 1 s on 4 vCPUs (AMD EPYC).", "Together these used 95 vCPU-minutes."]}}